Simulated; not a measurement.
{"material": "amorphous SiO₂/largely crystalline HfO₂ with an oxide layer of Pa, at 3.6×10¹⁴ cations/cm²", "family": "thinner and thicker dipole layers between amorphous silica and largely crystalline hafnia", "design": {"dopant": "Pa", "codopant": null, "share": 50, "cations": 4}, "added_cations_1e14_per_cm2": {"Pa": 3.63}, "method": "Learned potentials made this structure. NEP89 quenched the two films, and PET-MAD relaxed them, and then, with every mass set to 25 u, melted the middle of the stack at 5000 K, held it at 3200 K for 4.5 ps, cooled it to 1400 K in 9 ps and then to 100 K, and relaxed it. r²SCAN at 500 eV (PAW, Γ point, dipole correction) then relaxed it for up to 12 steps, towards 0.12 eV/Å. Atoms tagged 0 stayed where the potentials put them, and those tagged 2 moved as one body. The undoped stacks' and crystalline oxides' values were calculated beforehand in the DFT code, with the same PAW files. A threshold shift is the vacuum step of a blank, which is the same stack with a layer of HfO₂, less this stack's. The blank's layer has as many cations as this one. What HSE06 adds to the blank is taken from a blank with eight. No cell was tested for whether bonds still join the silica to the hafnia.", "check_against_measurements": "At this dose the method failed its check. With La, Al and Y, mean shifts from the blank were 0.165 V off, where predicting no shift gives 0.166, though the three came out in the measured order. From the stack with no layer, which wasn't the check's zero, they were 0.05 V off. The measured values were interpolated or scaled from other doses, and the other elements and quantities are unchecked at this one. No measured shift was compared for Pa.", "limits": "There is no silicon channel, gate metal or fixed charge, and the layer was put at the interface by hand. The potentials have no explicit long-range electrostatics. PET-MAD's energies favour large dipoles more than r²SCAN's do, so it probably exaggerates differences between layers. The slab's free faces can set its gap. The melt's height is fixed by an assumed volume for each oxide, which the added thickness mostly repeats.", "note": "This is one small glass. Its step scatters from glass to glass by 0.6 to 1.2 V, depending on the layer, so only the mean of many is a prediction. A state's shares are as the DFT code divides it among the atoms, and another division would give other shares.", "zero_of_the_shifts": "The blank only adds HfO₂ to HfO₂, which should shift nothing, yet its vacuum step lies 0.21 ± 0.05 V from that of the stack with no layer, for an unknown cause. So the zero of these shifts is unsure by about that much, and those from the blank were mostly more negative than the measured ones.", "threshold_shift_of_all_cells_V": {"mean": -0.233, "standard_error": 0.067, "cells": 126, "mean_from_the_stack_with_no_layer": -0.027}, "r2SCAN": {"vacuum_step_hafnia_less_silica_eV": -1.528, "slab_gap_eV": 3.132, "highest_filled_state_shares": {"O": 0.94, "Si": 0.0, "Hf": 0.05, "Pa": 0.01}, "lowest_empty_state_shares": {"O": 0.1, "Si": 0.0, "Hf": 0.01, "Pa": 0.89}, "threshold_shift_V": 0.125, "largest_force_left_eV_per_angstrom": 0.051, "dopants": {"Pa": {"effective_coordination_number": 5.3, "oxygen_bond_angstrom": 2.163, "share_of_its_oxygens_on_Si": 0.25, "share_of_its_oxygens_on_Hf": 0.8}}, "Si_O_Si_bridges": 43, "oxygens_on_one_Si": 10, "O_O_bonds": 0}, "structure_from_the_learned_potentials": {"cell_angstrom": [10.5, 10.5, 28.0], "elements": "O O O Si O Si Si Si Si O O O Si O O Si O O Si O Si O O Si O Si O Si O Si O O O O O Si O O Si O Si O O O O O O Si O O O O O O O Si O Si Si Si Si O Si O O O O O Si O O O O Hf O Hf Hf O O O O O O O O O Hf Hf O O O Hf O Hf O O O O Hf O Hf O O O Hf O Hf Hf O O O O Hf Hf Hf O Hf Hf O Hf O O O Hf Hf Hf O O O Hf O Hf O O O O O O O O Hf O O O O O O O Pa O Pa O O Pa O Pa O O", "tags": "10100111100101111100001100001000111111010101001000010001111010110101010022122122122221112121112222212211211121221221111211112212122111212111122211111111111111", "positions_angstrom": [[2.791, 5.215, 10.121], [8.64, 5.703, 7.444], [2.195, 9.81, 9.042], [5.654, 4.928, 6.634], [6.681, 10.021, 8.743], [6.148, 1.018, 9.064], [1.745, 6.057, 14.073], [2.778, 6.406, 11.228], [1.575, 4.795, 9.123], [6.353, 4.644, 8.08], [8.553, 8.902, 7.325], [5.753, 0.704, 13.138], [1.719, 0.686, 8.425], [9.711, 1.956, 11.081], [9.406, 4.83, 12.234], [8.56, 0.927, 10.607], [5.081, 1.012, 10.309], [1.242, 2.997, 12.131], [2.967, 1.622, 5.855], [2.766, 3.223, 5.544], [8.082, 9.222, 8.823], [2.188, 3.916, 7.913], [7.933, 7.822, 9.61], [0.666, 2.597, 10.704], [8.873, 7.211, 5.296], [7.969, 4.474, 8.29], [9.904, 9.843, 5.284], [2.728, 4.519, 6.498], [1.995, 5.854, 12.488], [0.227, 0.651, 5.825], [0.451, 7.987, 6.666], [4.494, 1.259, 5.362], [7.128, 6.028, 11.426], [9.089, 10.208, 9.666], [8.314, 4.415, 9.829], [2.866, 8.39, 9.222], [1.455, 1.585, 9.735], [8.88, 7.88, 12.084], [8.563, 2.838, 5.902], [3.545, 1.788, 12.37], [8.208, 5.837, 5.873], [7.441, 1.736, 9.756], [2.876, 1.287, 7.45], [7.561, 9.414, 14.253], [8.455, 3.114, 7.516], [5.592, 3.574, 5.768], [1.279, 3.133, 17.033], [9.53, 8.482, 6.112], [0.432, 0.506, 7.441], [6.58, 5.996, 5.825], [1.726, 0.815, 5.163], [2.083, 7.667, 10.46], [4.114, 5.325, 6.759], [0.811, 6.047, 8.452], [7.326, 1.817, 5.487], [7.612, 7.551, 11.182], [4.075, 9.691, 11.903], [4.622, 0.732, 11.884], [4.777, 8.398, 11.234], [1.43, 6.865, 7.2], [7.32, 0.31, 13.453], [1.761, 5.754, 6.049], [8.012, 4.678, 11.389], [0.45, 3.941, 9.853], [8.563, 4.352, 5.217], [4.218, 6.959, 11.742], [5.712, 1.647, 7.601], [4.432, 8.46, 9.633], [5.797, 2.002, 6.03], [8.06, 0.305, 12.012], [2.737, 7.598, 7.83], [9.898, 2.016, 5.521], [8.165, 3.03, 21.023], [9.639, 10.029, 22.408], [3.964, 2.795, 17.464], [9.64, 3.029, 22.408], [1.801, 8.279, 21.305], [1.625, 8.404, 19.244], [0.435, 4.777, 22.776], [2.914, 6.529, 21.02], [4.536, 0.211, 17.257], [5.636, 6.531, 20.826], [8.494, 1.281, 22.836], [3.242, 4.779, 22.834], [8.163, 6.532, 21.024], [6.591, 1.276, 19.158], [5.506, 3.183, 18.732], [0.788, 0.391, 15.418], [0.434, 8.28, 22.779], [9.465, 5.68, 17.909], [5.634, 10.03, 20.827], [5.704, 9.837, 18.738], [4.273, 4.812, 18.991], [0.286, 6.871, 18.715], [0.388, 3.029, 20.82], [5.683, 1.279, 22.783], [2.917, 3.03, 21.02], [8.494, 8.282, 22.837], [4.388, 3.028, 22.41], [4.344, 8.279, 18.441], [7.052, 1.281, 21.312], [3.241, 1.28, 22.833], [5.047, 8.546, 15.57], [6.537, 2.694, 16.979], [7.053, 4.78, 21.31], [6.346, 8.502, 11.55], [5.435, 6.512, 18.662], [0.385, 10.04, 18.631], [0.385, 10.028, 20.821], [9.012, 3.153, 17.668], [0.386, 6.53, 20.821], [8.495, 4.782, 22.836], [8.185, 1.316, 17.626], [7.05, 8.281, 21.313], [1.804, 4.778, 21.305], [9.422, 1.118, 19.161], [2.41, 2.725, 13.738], [0.251, 2.844, 18.748], [6.688, 6.56, 17.08], [4.385, 10.029, 22.411], [0.16, 9.51, 14.25], [0.446, 2.164, 14.43], [9.868, 0.478, 16.801], [9.517, 7.937, 13.932], [1.802, 1.28, 21.304], [9.639, 6.53, 22.408], [8.42, 7.23, 15.369], [5.683, 4.779, 22.78], [7.124, 10.007, 17.201], [4.386, 6.528, 22.41], [5.638, 3.029, 20.826], [6.966, 8.375, 15.996], [9.685, 8.475, 18.411], [1.51, 1.306, 19.173], [3.241, 8.279, 22.832], [1.367, 4.696, 19.151], [0.434, 1.28, 22.776], [6.844, 4.723, 18.969], [4.149, 6.153, 16.887], [2.743, 1.073, 14.985], [8.005, 4.906, 17.028], [2.913, 10.03, 21.021], [8.163, 10.03, 21.024], [5.682, 8.279, 22.785], [1.674, 9.75, 16.897], [4.327, 3.134, 14.685], [0.205, 6.414, 14.245], [2.623, 7.288, 14.664], [9.109, 3.207, 13.605], [8.421, 4.331, 15.155], [2.67, 4.613, 17.203], [7.896, 1.502, 14.412], [6.728, 8.198, 19.241], [4.779, 1.581, 15.772], [2.117, 4.605, 14.745], [3.182, 8.132, 16.524], [1.598, 6.604, 17.172], [7.393, 3.433, 12.232]]}, "structure_after_r2SCAN": {"cell_angstrom": [10.5, 10.5, 28.0], "elements": "O O O Si O Si Si Si Si O O O Si O O Si O O Si O Si O O Si O Si O Si O Si O O O O O Si O O Si O Si O O O O O O Si O O O O O O O Si O Si Si Si Si O Si O O O O O Si O O O O Hf O Hf Hf O O O O O O O O O Hf Hf O O O Hf O Hf O O O O Hf O Hf O O O Hf O Hf Hf O O O O Hf Hf Hf O Hf Hf O Hf O O O Hf Hf Hf O O O Hf O Hf O O O O O O O O Hf O O O O O O O Pa O Pa O O Pa O Pa O O", "tags": "10100111100101111100001100001000111111010101001000010001111010110101010022122122122221112121112222212211211121221221111211112212122111212111122211111111111111", "positions_angstrom": [[2.8, 5.194, 10.102], [8.64, 5.703, 7.444], [2.173, 9.808, 9.06], [5.654, 4.928, 6.634], [6.681, 10.021, 8.743], [6.133, 1.01, 9.056], [1.753, 6.061, 14.05], [2.811, 6.38, 11.209], [1.571, 4.794, 9.114], [6.353, 4.644, 8.08], [8.553, 8.902, 7.325], [5.704, 0.651, 13.107], [1.719, 0.686, 8.425], [9.698, 1.969, 11.06], [9.352, 4.768, 12.257], [8.546, 0.929, 10.597], [5.059, 0.981, 10.299], [1.235, 3.023, 12.1], [2.967, 1.622, 5.855], [2.766, 3.223, 5.544], [8.082, 9.222, 8.823], [2.188, 3.916, 7.913], [7.912, 7.807, 9.579], [0.653, 2.616, 10.681], [8.873, 7.211, 5.296], [7.969, 4.474, 8.29], [9.904, 9.843, 5.284], [2.728, 4.519, 6.498], [2.075, 5.802, 12.488], [0.227, 0.651, 5.825], [0.451, 7.987, 6.666], [4.494, 1.259, 5.362], [7.097, 6.029, 11.424], [9.083, 10.198, 9.685], [8.305, 4.42, 9.83], [2.859, 8.39, 9.219], [1.442, 1.596, 9.725], [8.874, 7.874, 12.027], [8.563, 2.838, 5.902], [3.499, 1.756, 12.338], [8.208, 5.837, 5.873], [7.421, 1.734, 9.759], [2.876, 1.287, 7.45], [7.499, 9.357, 14.207], [8.455, 3.114, 7.516], [5.592, 3.574, 5.768], [1.228, 3.041, 16.98], [9.53, 8.482, 6.112], [0.432, 0.506, 7.441], [6.58, 5.996, 5.825], [1.726, 0.815, 5.163], [2.104, 7.65, 10.468], [4.114, 5.325, 6.759], [0.811, 6.047, 8.452], [7.326, 1.817, 5.487], [7.593, 7.544, 11.147], [4.028, 9.654, 11.895], [4.57, 0.696, 11.855], [4.775, 8.391, 11.204], [1.43, 6.865, 7.2], [7.266, 0.263, 13.436], [1.761, 5.754, 6.049], [7.97, 4.674, 11.382], [0.426, 3.957, 9.838], [8.563, 4.352, 5.217], [4.258, 6.932, 11.696], [5.712, 1.647, 7.601], [4.429, 8.474, 9.61], [5.797, 2.002, 6.03], [8.07, 0.356, 12.034], [2.737, 7.598, 7.83], [9.898, 2.016, 5.521], [8.048, 2.948, 20.942], [9.521, 9.948, 22.326], [3.922, 2.726, 17.35], [9.523, 2.948, 22.327], [1.684, 8.197, 21.223], [1.526, 8.338, 19.152], [0.317, 4.696, 22.694], [2.797, 6.447, 20.939], [4.423, 0.128, 17.2], [5.518, 6.449, 20.745], [8.376, 1.199, 22.755], [3.125, 4.698, 22.753], [8.046, 6.451, 20.943], [6.491, 1.206, 19.082], [5.429, 3.102, 18.659], [0.745, 0.386, 15.37], [0.316, 8.198, 22.697], [9.397, 5.63, 17.764], [5.517, 9.948, 20.746], [5.622, 9.769, 18.652], [4.166, 4.714, 18.907], [0.196, 6.804, 18.619], [0.271, 2.947, 20.739], [5.565, 1.197, 22.702], [2.799, 2.948, 20.938], [8.377, 8.2, 22.755], [4.271, 2.946, 22.329], [4.258, 8.213, 18.424], [6.934, 1.199, 21.23], [3.124, 1.198, 22.752], [5.007, 8.493, 15.584], [6.464, 2.612, 16.906], [6.936, 4.699, 21.229], [6.345, 8.522, 11.52], [5.354, 6.429, 18.577], [0.293, 9.97, 18.549], [0.268, 9.946, 20.74], [8.901, 3.102, 17.675], [0.269, 6.448, 20.74], [8.378, 4.7, 22.754], [8.104, 1.25, 17.554], [6.932, 8.199, 21.232], [1.686, 4.696, 21.223], [9.321, 1.02, 19.09], [2.374, 2.72, 13.71], [0.165, 2.759, 18.666], [6.614, 6.457, 16.993], [4.268, 9.947, 22.33], [0.082, 9.539, 14.194], [0.401, 2.146, 14.353], [9.821, 0.502, 16.733], [9.474, 7.936, 13.88], [1.685, 1.198, 21.223], [9.522, 6.448, 22.326], [8.367, 7.147, 15.267], [5.566, 4.697, 22.699], [7.05, 9.953, 17.118], [4.269, 6.446, 22.329], [5.52, 2.947, 20.745], [6.926, 8.274, 15.952], [9.606, 8.402, 18.262], [1.421, 1.217, 19.099], [3.124, 8.198, 22.751], [1.276, 4.614, 19.052], [0.316, 1.199, 22.694], [6.744, 4.654, 18.899], [4.052, 6.139, 16.881], [2.706, 1.056, 14.945], [7.932, 4.817, 16.937], [2.796, 9.948, 20.939], [8.045, 9.949, 20.942], [5.564, 8.198, 22.704], [1.591, 9.702, 16.816], [4.273, 3.07, 14.656], [0.223, 6.472, 14.148], [2.638, 7.273, 14.666], [9.045, 3.095, 13.527], [8.413, 4.202, 15.096], [2.599, 4.552, 17.186], [7.8, 1.451, 14.428], [6.645, 8.119, 19.14], [4.752, 1.497, 15.706], [2.083, 4.609, 14.757], [3.124, 8.119, 16.534], [1.554, 6.538, 17.112], [7.344, 3.404, 12.189]]}, "run_times": ["melt and quench of 2 cells with the learned potential PET-MAD, 64 runs (158 atoms): 2,570 to 5,644 s each on 4 vCPUs (AMD EPYC, Intel Xeon).", "r²SCAN relaxation, 128 runs (158 atoms): 248 to 4,506 s each on 16 vCPUs (AMD EPYC, Intel Xeon).", "HSE06 single point, 4 runs (158 atoms): 393 to 903 s each on 16 vCPUs (AMD EPYC, Intel Xeon)."]}